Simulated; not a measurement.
{"formula": "Pu2VCl8", "space_group": "C2/m", "property": "relaxed structure and formation energy", "method": {"name": "r²SCAN+U+rVV10 (U = 1 eV on V)", "program": "dft", "known_error": "On oxides and halides with a U in our tests, it missed measured formation enthalpies by 0.03 eV per atom and volumes by 2% on average."}, "notes": ["A learned potential took the relaxation's first steps, and DFT finished it. No distortion of lower symmetry was looked for, except any that an order of spins or orbitals brings, so the crystal may be unstable against one.", "The values with spin–orbit coupling rest on a further run, with no atom moved and the spins started along c. All the others leave it out. With Pa to Cm we haven't tested the coupling's effect on the formation energy against measurement, and it can differ much between functionals and between programs.", "The hull is built from a list of measured and predicted phases of these elements, in the same method. Most of those were relaxed by a learned potential and then loosely by DFT, which in a few left the potential's cell as it was.", "The energies of the metals with a U, and of O₂, F₂ and Cl₂, each have a shift that is fitted to measured formation enthalpies.", "The density takes Pu's mass number as 244.", "A label such as Cl1 counts that element's sites, in the structure's order.", "Our list of phases has no other structure of this formula, so none was compared.", "A partly filled 5f shell has several states in r²SCAN, and a calculation can end in one that is up to 0.1 eV per atom above the lowest, with another gap and another ranking of the magnetic orders.", "The moments on plutonium are the spins alone, without the orbital moment, which opposes the spin and is usually as large or larger. The real moments on plutonium, and their order, may be quite different, or they may vanish. With five 5f electrons plutonium's real moment is about 1 μB at most, and with six it is zero, so a larger spin here doesn't mean a larger real moment.", "Plutonium has no stable isotope, so this crystal is radioactive.", "r²SCAN+U+rVV10 can choose the wrong magnetic order, or give one to a crystal that really has none."], "caution": "Some of these results are doubtful; see the notes after them.", "values": {"formation_energy_eV_per_atom": -2.166, "energy_above_hull_meV_per_atom": 44, "band_gap_eV": 0.56, "gap_is_direct": false, "least_direct_gap_eV": 0.59, "density_g_per_cm3": 4.94, "volume_Å3_per_atom": 25.12, "magnetic_order": "ferromagnetic", "kind_of_order_is_decided_in_this_method": false, "net_moment_μB_per_formula_unit": 13.0, "formation_energy_with_spin_orbit_eV_per_atom": -2.15, "band_gap_with_spin_orbit_eV": 0.62, "dimensions_of_bonding": 2, "is_polar": false, "nearest_neighbours_Å": {"V–Cl": 2.49, "Pu–Cl": 2.7}, "neighbours": {"Pu": "8 Cl at 2.70 to 2.96 Å", "V": "6 Cl (2 at 2.49 and 4 at 2.52 Å) [VCl₆ octahedron, angles 80 to 100°]", "Cl1": "2 Pu at 2.70 Å (92° apart)", "Cl2": "1 V at 2.49 Å and 2 Pu at 2.90 Å", "Cl3": "3 Pu (2 at 2.85 and 1 at 2.96 Å)", "Cl4": "2 V at 2.52 Å (100° apart) and 1 Pu at 2.93 Å"}, "shortest_distances_of_other_pairs_Å": {"Pu–Pu": 3.88, "V–V": 3.88}, "lowest_mixture_of_other_formulas": [{"formula": "PuCl3", "space_group": "P6_3/m", "share_of_atoms": 0.727, "formation_energy_eV_per_atom": -2.43, "structure_is_from": "the Materials Project"}, {"formula": "VCl2", "space_group": "P-3m1", "share_of_atoms": 0.273, "formation_energy_eV_per_atom": -1.623, "structure_is_from": "the Materials Project"}], "energy_above_that_mixture_meV_per_atom": 44}, "structure": {"cell": {"a": 19.823, "b": 3.878, "c": 7.22, "beta": 95.34}, "sites": [["Pu", "4i", 0.3448, 0, 0.6719], ["V", "2a", 0, 0, 0], ["Cl", "4i", 0.1034, 0, 0.5337], ["Cl", "4i", 0.126, 0, 0.0329], ["Cl", "4i", 0.2596, 0, 0.3124], ["Cl", "4i", 0.4914, 0, 0.7755]], "relaxed_in": "r²SCAN+U+rVV10 (U = 1 eV on V)", "before_relaxation": {"source": "a calculated one from the Alexandria database", "space_group": "C2/m", "cell": {"a": 21.176, "b": 3.835, "c": 7.89, "beta": 102.27}, "sites": [["Pu", "4i", 0.3459, 0, 0.6608], ["V", "2a", 0, 0, 0], ["Cl", "4i", 0.1082, 0, 0.5227], ["Cl", "4i", 0.1168, 0, 0.0565], ["Cl", "4i", 0.2523, 0, 0.3236], ["Cl", "4i", 0.4921, 0, 0.7941]]}}, "notes_on_the_results": {"notes": ["Through its 8 Cl, Pu shares faces with 2 Pu, and edges with 2 Pu and 2 V. Through its 6 Cl, V shares edges with 4 Pu and 2 V.", "The strongest bonds, judged by their lengths, form layers, and the shortest contact between those is Cl–Cl at 3.53 Å.", "The formation energy is relative to distorted δ-Pu (not its usual form, antiferromagnetic in r²SCAN+rVV10, unlike the real metal), V's fitted energy and Cl₂'s fitted energy.", "The magnetic order is undecided, since the lowest states are too close to rank with confidence.", "Occupations of the d shells' natural orbitals, out of 1 for each spin, with U = 1 eV on V: V, majority 0.99, 0.98 × 2, 0.16 × 2 and minority 0.13, 0.12, 0.03 × 3.", "The band gap is indirect, from Γ to a point near k = (0.03, 0.46, −0.01). Both edges of the gap belong to the majority spin. The least direct gap within one spin lies at the zone-boundary point k = (0, 0, 0.5). r²SCAN puts the filled 5f levels of plutonium too high and the empty ones too low, so the real gap may be much wider than r²SCAN's, as it was by 1.5 to 2 eV in our tests of three dioxides. Here k is in the reciprocal axes of the conventional cell.", "Spin–orbit coupling changes the gap by at most a third, and on average narrows the direct gaps by under a third of the least one, so the bands are taken not to be inverted by it."]}, "run_times": {"relaxation_and_ground_state": ["The learned potential PET-OMat, first guess at the structure, which DFT may not use (11 atoms): 9 s on 4 vCPUs (AMD EPYC).", "r²SCAN+U+rVV10 single point, 2 runs (11 atoms, 36 k-points, spin-polarised): 1.9 to 2.1 min each on 4 vCPUs (Intel Xeon).", "r²SCAN+U+rVV10 single point, 25 runs (spin-polarised): from 24 s (11 atoms, 60 k-points, light settings) to 5.7 min (44 atoms, 16 k-points, light settings) on 16 vCPUs, summing to 36 min.", "r²SCAN+U+rVV10 search for the lowest filling of the orbitals (11 atoms, 10 k-points, spin-polarised, light settings): 3.2 min on 4 vCPUs (Intel Xeon).", "r²SCAN+U+rVV10 relaxation, 6 runs (spin-polarised): from 1.8 min (11 atoms, 80 k-points, 3 steps) to 10 min (11 atoms, 60 k-points, 14 steps) on 16 vCPUs (Intel Xeon), summing to 35 min.", "r²SCAN+U+rVV10 relaxation, with its SCF unconverged, 2 runs (44 atoms, 72 k-points, spin-polarised): 27 to 47 min each on 32 vCPUs (Intel Xeon).", "r²SCAN+U+rVV10 relaxation, out of memory (44 atoms, 72 k-points, spin-polarised): 18 s on 32 vCPUs (Intel Xeon).", "r²SCAN+U+rVV10 single point with band energies, 3 runs (11 atoms, spin-polarised): from 91 s (288 k-points, bands at 157 k-points) to 3.8 min (288 k-points, bands at 36 k-points) on 16 vCPUs, summing to 6.9 min.", "r²SCAN+U+rVV10+SOC single point with band energies, 2 runs (11 atoms, 60 k-points): 3.0 min (bands at 16 k-points) and 5.0 min (with a search for the band edges over many further k-points) on 16 vCPUs.", "Together these used 63 vCPU-hours."]}}